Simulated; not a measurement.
{"formula": "GaSb", "space_group": "F-43m", "property": "relaxed structure and ground state", "method": {"name": "PBE", "program": "VASP 6.6.1", "in_general": "The crystal is relaxed with density functional theory in VASP, a plane-wave PAW code, using PBE, a GGA functional, with spin. DFT starts from a learned potential's guess (PET-MAD or PET-OMat) where that lies near the starting structure, and from the starting structure too where the guess goes far. A few collinear magnetic orders are tried wherever a moment survives, and the relaxation keeps the starting symmetry unless such an order lowers it. All this is at 0 K, for perfectly ordered crystals, without zero-point energy, spin–orbit coupling, a Hubbard U or long-range dispersion forces. VASP gives the energies, forces and stresses, and our own optimiser moves the atoms and the cell, with the stress corrected for the finite cutoff."}, "structure": {"cell": {"a": 6.215}, "sites": [["Ga", "4a", 0, 0, 0], ["Sb", "4c", 0.25, 0.25, 0.25]], "relaxed_in": "PBE", "starting_structure": "a calculated one from the Materials Project", "before_relaxation": {"space_group": "F-43m", "cell": {"a": 6.137}, "sites": [["Ga", "4a", 0, 0, 0], ["Sb", "4c", 0.25, 0.25, 0.25]]}}, "values": {"volume_Å3_per_atom": 30.01, "density_g_per_cm3": 5.3, "formation_energy_eV_per_atom": -0.161, "band_gap_eV": 0.0, "magnetic_order": "none"}, "notes_on_the_results": {"notes": ["Relaxed GaSb: space group F-43m, 2 atoms in the primitive cell, 30.01 Å³ per atom, 5.30 g/cm³", "Neighbours: Ga has 4 Sb at 2.69 Å [tetrahedron]. Sb has 4 Ga at 2.69 Å [tetrahedron].", "Formation energy: −0.161 eV per atom, from α-Ga (space group Cmce) and rhombohedral Sb (space group R-3m).", "Magnetism: no moments survive from a start with parallel spins.", "Band gap (PBE): none, or under 0.05 eV, as the valence and conduction bands touch or nearly do. The density of states at the Fermi level, averaged over about 0.1 eV, is under 0.02 per eV per atom."]}, "run_times": {"this_calculation": ["VASP, PBE single point (2 atoms, 5×5×5 k-mesh, spin-polarised, light settings): 7 s on 16 vCPUs (AMD EPYC).", "The learned potential PET-OMat, finite-difference Hessian to precondition DFT's relaxation, 2 runs (2 atoms): 8 to 10 s each on 4 vCPUs (AMD EPYC).", "VASP, PBE relaxation, 2 runs (2 atoms, 2 steps): 14 s (9×9×9 k-mesh) and 15 s (12×12×12 k-mesh) on 16 vCPUs (AMD EPYC).", "VASP, PBE single point with band energies (2 atoms, 9×9×9 k-mesh, bands at 320 k-points): 42 s on 16 vCPUs (AMD EPYC).", "Together these used 22 vCPU-minutes."]}}